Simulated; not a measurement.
{"formula": "La5Ru2Bi", "space_group": "I4/mcm", "property": "optical response and colour of a metal", "method": {"name": "r²SCAN", "program": "dft", "known_error": "In our tests on 21 metals, its reflectance near 633 nm missed the measured one by 4 percentage points in the median, but by 19 to 28 in copper, TiN and AuAl₂, and in an earlier test by 38 in VN."}, "notes": ["The spectrum is that of independent particles, without local fields or spin–orbit coupling. The free electrons' damping isn't calculated, but taken as 0.1 eV. The transitions between bands are smeared by 0.1 eV, and their lifetimes, which would smooth peaks and dips, are left out.", "A reflectance is a flat surface's at normal incidence, and the colour is that of its mirror reflection in daylight. They and ε are means over polarisations. The film is free-standing and has that mean ε, and the sunlight is AM1.5G. The sphere is far smaller than the wavelength, and a value for a range is a mean over photon energy. The dip is the lowest clear local minimum from 390 to 750 nm, and its place is only rough.", "r²SCAN misplaces the f levels of La, so the transitions from or to them are unreliable.", "The lowest plasmon is taken as the first energy at which ε₁ rises through zero with an ε₂ under 2, or under 5 if that zero is sharp. The strongest peak of energy loss can lie far higher. Over 8 eV ε₁ often grazes zero, so the plasmon can be many eV wide, and another zero could have counted. Its energy hasn't been tested against measurement."], "caution": "The crystal's structure or ground state is in some doubt; see the notes after the results.", "structure": {"cell": {"a": 8.301, "c": 14.064}, "sites": [["La", "4c", 0, 0, 0], ["La", "16l", 0.1546, 0.6546, 0.1302], ["Ru", "8h", 0.3049, 0.8049, 0], ["Bi", "4a", 0, 0, 0.25]], "relaxed_in": "r²SCAN", "starting_structure": "a calculated one from the Alexandria database"}, "values": {"unscreened_plasma_energy_of_free_electrons_eV": 2.12, "least_unscreened_plasma_energy_over_polarisations_eV": 1.84, "polarisation_of_plasmon_and_onset": "across c", "lowest_plasmon_eV": 11.25, "interband_onset_eV": null, "reflectance_percent": {"450 nm": 47, "550 nm": 51, "633 nm": 50, "650 nm": 50}, "permittivity_at_633_nm": {"ε1": 4.1, "ε2": 19}, "dip_in_reflectance": {"wavelength_nm": 450, "reflectance_percent": 47}, "interband_ε2": {"0.5 eV": 77, "0.75 eV": 42, "1 eV": 22, "1.25 eV": 17, "1.5 eV": 16, "2 eV": 18, "3 eV": 16, "5 eV": 7.8}, "colour_CIELAB": {"L*": 76, "a*": -1, "b*": 3, "C*": 3}, "sunlight_absorbed_by_an_opaque_piece_percent": 47, "daylight_through_a_10_nm_film_percent": 25, "width_of_hyperbolic_range_eV": 0.0, "absorption_of_a_small_sphere_in_water_um2_per_um3": {"400 to 700 nm": 14, "700 to 1350 nm": 6.7}, "mean_interband_ε2_from_800_to_2500_nm": 30}, "ground_state": {"method": "r²SCAN", "program": "dft", "energy_above_hull_meV_per_atom": 46, "magnetic_order": "none"}, "notes_on_the_results": {"notes": ["The free electrons' plasma energy is 2.12 eV (2.2 across c and 1.8 along c). The plasmon is given for light polarised across c, where the crystal conducts best. That polarisation's ε₁ first rises through zero at 1.39 eV, but with an ε₂ of 18 that is too damped to count as a plasmon. The lowest zero that is sharp, or has little loss, is the plasmon at 11.25 eV.", "For light polarised across c, the ε₂ of the transitions between bands is already over 1 at 0.3 eV, the lowest energy that is looked at, so no onset is given. A clear window, in which it stays under 1 just above the plasmon, is looked for only where the plasmon lies under 5 eV.", "At 633 nm, depending on the polarisation, it reflects 52% across c and 47% along c, a contrast of 5 points.", "The absorption of a small sphere of it in water has no strong, clear peak between 0.5 and 5 eV, but rises to 69 μm² per μm³ by 5 eV. The sphere's plasmon needs ε₁ near −3.5 and a small ε₂.", "From 1.11 eV to 1.39 eV, ε₁ is negative for one polarisation and positive for another, and that is the widest of several such stretches. But to count as hyperbolic it has to be larger in size than ε₂ in both, and no such range is 0.05 eV wide. Within that stretch it comes nearest at 1.16 eV, where ε is −4.0 + 21i across c and 2.8 + 13i along c.", "The remaining notes are on the crystal's structure and ground state.", "The crystal's relaxation moved far from the starting structure."]}, "run_times": {"this_property": ["r²SCAN single point with independent-particle optics (16 atoms, 147 k-points, 374 bands, k·p interpolation between the k-points): 4.6 min on 4 vCPUs (AMD EPYC)."]}}